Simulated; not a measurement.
{"formula": "Ca2Mg5Si8O22(OH)2", "space_group": "C2/m", "property": "lattice thermal conductivity", "of": {"temperature_K": 300}, "method": {"name": "the phonons' Boltzmann equation with three-phonon, four-phonon and isotope scattering, and wave-like tunnelling between branches, on forces from r²SCAN", "program": "The DFT code, phono3py 4.13 and FourPhonon 1.3, with our own scripts for the force constants", "known_error": "Our test against measurement left out runs that failed such a check."}, "notes": ["An element's sites are numbered in the order in which the structure lists them.", "Wavevectors q are in the reciprocal axes of the conventional cell. After ≡ comes the shortest equivalent one.", "The remaining notes are on the crystal's structure and ground state.", "The gap in r²SCAN is typically 20 to 30% too narrow, by our tests."], "caution": "Some of these results are doubtful; see the notes after them.", "structure": {"cell": {"a": 9.849, "b": 18.033, "c": 5.28, "beta": 104.69}, "sites": [["Ca", "4g", 0, 0.2779, 0], ["Mg", "2c", 0, 0, 0.5], ["Mg", "4g", 0, 0.0878, 0], ["Mg", "4h", 0, 0.1764, 0.5], ["H", "4i", 0.2108, 0, 0.2658], ["Si", "8j", 0.212, 0.3285, 0.6962], ["Si", "8j", 0.2203, 0.4158, 0.2039], ["O", "4i", 0.1101, 0, 0.2154], ["O", "4i", 0.3368, 0, 0.7901], ["O", "8j", 0.1114, 0.0861, 0.7175], ["O", "8j", 0.1184, 0.1715, 0.2239], ["O", "8j", 0.1345, 0.2517, 0.7083], ["O", "8j", 0.154, 0.3653, 0.4004], ["O", "8j", 0.1566, 0.3815, 0.9109]], "relaxed_in": "r²SCAN", "starting_structure": "a measured one from the Crystallography Open Database"}, "values": {"conductivity_W_per_m_K": null}, "ground_state": {"method": "r²SCAN", "program": "dft", "energy_above_hull_meV_per_atom": 0, "magnetic_order": "none"}, "notes_on_the_results": {"notes": ["The conductivity isn't settled, since the mesh of phonons is too coarse for it.", "The solution itself came to 6.18 W/(m K), as a mean over directions. That and the figures below may be far off, and count as no values. The force constants were fitted to the forces in 70 randomly displaced supercells, with Born charges found by perturbation theory with r²SCAN.", "By direction, the solution came to 4.47 W/(m K) along a, 5.14 along b and 9.41 along c, and its principal values are 3.97, 5.14 and 9.43. The lowest lies 3° from the normal to b and c.", "The heat capacity is 2.39 MJ/(m³ K). In displacements as large as classical thermal motion's, the cubic forces are 14% of the harmonic ones. The strongest bonds set that figure, which says little of a loosely held atom. Over all the modes, most of which carry little heat, the phonons' widths are on average 2.2% of their frequencies, and would be 1.1% without four-phonon scattering. Four-phonon collisions make 10% of the scattering of those that carry the heat.", "Half of the heat is carried by phonons below 84 cm⁻¹, and nine tenths below 256, in a spectrum that reaches 3836 and whose widest gap runs from 1159 to 3835. Half is carried by free paths of over 32 nm, in modes that hold 0.74% of the heat capacity. Half is carried by phonons that are faster than 3.8 km/s, and half by those that live longer than 6.3 ps. These medians follow whichever modes still carry the heat, so more scattering can raise them. Those figures are of the mean over directions. In the worst one, half of the heat is carried by modes that hold 0.26% of the heat capacity, and the carriers' velocities have a median component that way of 2.7 km/s, and their lifetimes a median of 9.5 ps. In the best, those are 1.2%, 3.1 km/s and 4.0 ps.", "By frequency, in steps of 50 cm⁻¹ from zero, the shares of the heat are 23, 36, 14, 10, 8, 4 and 2%, with 5% above 350. By branch, counted from the lowest at each wavevector, the first 6 carry 23, 23, 14, 7, 2 and 1%, and the other 117 together 30%.", "These are the 8 modes with the largest shares of the heat on this mesh of 126 wavevectors, each with its number of equivalent wavevectors, its frequency, speed and lifetime, and their joint share: branch 3 at q = (0, 1/3, 0), ×2, 50 cm⁻¹, 7.9 km/s, 22 ps, 3.9%; branch 1 at q = (0, 1/3, 0), ×2, 25 cm⁻¹, 3.9 km/s, 74 ps, 3.1%; branch 3 at q = (0, 1/3, 1/7), ×4, 91 cm⁻¹, 7.6 km/s, 6.0 ps, 2.9%; branch 1 at q = (1/3, 1/3, 0), ×4, 49 cm⁻¹, 3.1 km/s, 30 ps, 2.9%; branch 2 at q = (1/3, 0, −1/7), ×2, 56 cm⁻¹, 4.2 km/s, 27 ps, 2.8%; branch 2 at q = (0, 0, 1/7), ×2, 49 cm⁻¹, 5.1 km/s, 19 ps, 2.6%; branch 2 at q = (0, 1/3, 0), ×2, 32 cm⁻¹, 5.0 km/s, 34 ps, 2.5%; branch 1 at q = (0, 0, 1/7), ×2, 42 cm⁻¹, 4.8 km/s, 20 ps, 2.3%. The modes nearest Γ also stand for the longer waves that the mesh misses, so their shares, and those of the lowest frequencies, depend on the mesh.", "It would be 11% higher without four-phonon scattering, 1% higher with one isotope of each element, and 1% lower by relaxation times, which treat every collision as resisting the flow. Tunnelling between modes gives 13% of it, or 0.82 W/(m K), which is left out of the shares of the heat above. Our own correction for the longest sound waves, which phono3py's mesh samples poorly, gives 14% of the conductivity. In grains of 100 nm, whose walls scatter every phonon, it is 4.62 W/(m K), or 75% as much. That includes 0.83 W/(m K) of tunnelling, which was calculated again with the walls' scattering added to the modes' widths. Of the heat in those grains, tunnelling aside, half is carried below 108 cm⁻¹ and nine tenths below 293, and the lowest three branches carry 47%. With tunnelling, the conductivity within such a grain is 3.22 W/(m K) along a, 3.53 along b and 7.49 along c. Tunnelling isn't calculated again for the mean values without four-phonon scattering and with one isotope of each element, but is held at 0.82 W/(m K).", "By the fitted force constants, the lowest optical mode at Γ is 84 cm⁻¹, with 45% of its kinetic energy on O (19% on O7 and 13% on O6), 27% on Si (15% on Si1 and 12% on Si2) and 25% on Ca; and the lowest mode of the waves that double the cell, at the zone-boundary point q = (1, 0, 0) ≡ (0, 1, 0), is 56 cm⁻¹, moving the atoms mostly along a, with 51% of its kinetic energy on O (15% on O5 and 13% on O6), 28% on Si (19% on Si1), 11% on Ca and 10% on Mg. A mode can be low because its atoms are heavy, so these shares needn't show which atom is held most loosely.", "The widths and the four-phonon share may be too high, and the conductivity too low, since the crystal has stiff bonds, with phonons up to 3836 cm⁻¹, and where such bonds swing, as in a molecular ion, this method can overstate four-phonon scattering. Hydrogen's zero-point motion is large, and its effect on the force constants is left out. In our test, r²SCAN gave LiH 1.5 times its measured conductivity, and NaH 3 times a pressed pellet's.", "A separate calculation of its harmonic spectrum, by frozen waves, found no imaginary mode at its own wavevectors."]}, "run_times": {"this_property": ["Drawing of randomly displaced supercells: 6 s on 4 vCPUs (AMD EPYC).", "r²SCAN single point, 74 runs: from 10 s (164 atoms, 2 k-points) to 97 s (205 atoms, 4 k-points) on 16 vCPUs, summing to 39 min.", "r²SCAN DFPT permittivity and Born charges with their ground state (41 atoms, 24 k-points, further k-points of its own for the field's response): 47 s on 16 vCPUs (Intel Xeon).", "phono3py and FourPhonon, phonon Boltzmann transport with three-phonon scattering and randomly sampled four-phonon processes, after a fit of force constants to given forces (41 atoms, 126 three-phonon q-points): 18 min on 16 vCPUs (AMD EPYC).", "Together these used 15 vCPU-hours."]}}